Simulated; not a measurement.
{"material": "P6₃/mmc Tc(0001) on Pm-3m SrMg(110)", "family": "joints between two conductors", "design": {"substrate": "SrMg", "film": "Tc", "fit": 1}, "method": "One abrupt interface between two stoichiometric slabs in vacuum, at 0 K, with the film strained to the substrate. Indices are on the axes of each space group's standard setting. Each crystal was relaxed beforehand in r²SCAN+rVV10 in VASP. The learned potential PET-MAD ranked its faces and endings, and with D3 chose the arrangement, and but for magnetic metals and some other magnets set the film's thinning and inner displacements and each slab's far face, which DFT holds as they are. r²SCAN+rVV10 in our DFT code (PAW, 480 eV, dipole correction) relaxed up to 6 Å on each side of the interface, and the same atoms of each slab alone, for up to three pairs of endings. The values are those of the pair with the highest work of separation less the cost of its two cuts, which is the potential's less what the bare slabs gain in DFT.", "check_against_measurements": {"summary": "The works were compared with published values for 30 pairs. The 6 pairs of solid elements, whose values rest on estimated surface energies, were 0.27 J/m² off (root mean square), but the 24 of a metal on a carbide, nitride or boride, mostly measured as liquid drops and then raised by 28% (the median by which the solid metals' calculated surface energies exceed their liquids' measured surface tensions), were 1.3 J/m² too high on average, and their differences hardly beat predicting none (1.15 against 1.26 J/m²). The work functions of 41 faces, nearly all of elements, were 0.31 eV off, and 0.11 eV too low on average. Works between other compounds, and the distance, are unchecked. About a fifth of the library was added after this comparison: most of its magnets, ordered alloys and semimetals, every crystal of over 24 atoms, and those with Pr, Nd or a noble gas.", "properties": {"work of separation": {"bar": "missed, with an error in a change of 1.18 J/m², against a bar of 0.45 and 1.44 for predicting no change", "least_change_taken_as_resolved": "1.45 J/m²"}, "contact potential": {"bar": "missed, with an error in a change of 0.41 eV, against a bar of 0.30 and 0.82 for predicting no change", "least_change_taken_as_resolved": "0.45 eV"}}}, "warnings": ["Nothing tests how far the two crystals would react in time, or whether this interface could be grown. Other faces, endings or oxygen contents can give very different values."], "substrate": {"formula": "SrMg", "space_group": "Pm-3m", "lattice_lengths_A": [4.179, 4.179, 4.179], "face": "(110)", "cells_in_the_ending": 1, "outer_planes_before_relaxing": "SrMg, SrMg at 3.0 Å", "on_the_relaxed_bare_face": "each element's outermost atom lies at a depth of 0.0 Å for Sr and 0.3 Å for Mg", "bare_work_function_eV": 2.91}, "film": {"formula": "Tc", "space_group": "P6_3/mmc", "lattice_lengths_A": [2.733, 2.733, 4.377], "face": "(0001)", "cells_in_the_ending": 1, "outer_planes_before_relaxing": "Tc, Tc at 2.2 Å", "note": "The lattice lengths are the unstrained crystal's, and the bare levels the strained film's.", "bare_work_function_eV": 4.74}, "fit": "15 cells of Tc(0001) on 4 of SrMg(110), with [11-20] along [001], in 98.8 Å² and 122 atoms; the film is strained by +1.9% and −0.1% in the plane and −0.4% along its normal", "values": {"work_of_separation_J_per_m2": 2.28, "shortest_distance_across_A": 2.73, "contact_potential_eV": 1.83}, "standard_errors": {}, "definitions": {"work_of_separation_J_per_m2": "The energy to part the interface into two relaxed slabs, with the film still strained.", "shortest_distance_across_A": "The shortest distance between an atom of the substrate and one of the film.", "contact_potential_eV": "The film's work function less the substrate's, on the bare faces that join."}, "search": ["the learned potential PET-MAD, with D3's dispersion, relaxed 32 placings, and has a work of separation of 2.55 J/m² for this one", "SrMg ends, before relaxing and in one cell of its face, in SrMg, SrMg at 3.0 Å", "Tc ends, before relaxing and in one cell of its face, in Tc, Tc at 2.2 Å"], "other_endings": [], "bonding": "shortest distance across 2.73 Å (Tc–Mg, the film's atom first); contacts within 1.17 times their covalent radii and 0.7 Å of both atoms' shortest: Tc–Mg 10.1 per nm² at 2.73–3.33 Å, Tc–Sr 8.1 per nm² at 2.89–3.24 Å", "structure": {"cell_A": [[-8.358, 0.0, 0.0], [-4.179, -11.82, 0.0], [0.0, 0.0, 35.84]], "symbols": "Sr Mg Sr Mg Sr Mg Sr Mg Sr Mg Sr Mg Sr Mg Sr Mg Sr Mg Sr Mg Sr Mg Sr Mg Sr Mg Sr Mg Sr Mg Sr Mg Tc Tc Tc Tc Tc Tc Tc Tc Tc Tc Tc Tc Tc Tc Tc Tc Tc Tc Tc Tc Tc Tc Tc Tc Tc Tc Tc Tc Tc Tc Tc Tc Tc Tc Tc Tc Tc Tc Tc Tc Tc Tc Tc Tc Tc Tc Tc Tc Tc Tc Tc Tc Tc Tc Tc Tc Tc Tc Tc Tc Tc Tc Tc Tc Tc Tc Tc Tc Tc Tc Tc Tc Tc Tc Tc Tc Tc Tc Tc Tc Tc Tc Tc Tc Tc Tc Tc Tc Tc Tc", "substrate_atoms": 32, "positions_from_the_learned_potential_A": [[-8.36, -2.96, 6.78], [-6.27, -5.92, 6.99], [-8.36, -5.91, 9.79], [-6.27, -2.95, 9.68], [-8.36, -2.97, 12.76], [-6.3, -5.93, 12.67], [-8.35, -5.84, 15.68], [-5.89, -2.97, 15.91], [-4.18, -2.96, 6.78], [-10.45, -5.92, 6.99], [-4.18, -5.91, 9.79], [-2.09, -2.95, 9.68], [-4.18, -2.97, 12.67], [-10.42, -5.93, 12.67], [-4.17, -6.01, 15.54], [-2.48, -2.97, 15.91], [-8.36, -8.87, 6.78], [-2.09, -0.01, 6.99], [-4.18, -0.0, 9.79], [-6.27, -8.86, 9.68], [-8.36, -8.86, 12.73], [-2.08, -0.01, 12.68], [-8.36, -11.73, 15.6], [-6.26, -8.86, 15.9], [-4.18, -8.87, 6.78], [-6.27, -0.01, 6.99], [-8.36, -0.0, 9.79], [-10.45, -8.86, 9.68], [-4.18, -8.9, 12.72], [-6.28, -0.01, 12.68], [-8.36, -0.11, 15.67], [-10.45, -8.88, 15.9], [-4.2, -1.34, 29.06], [-2.81, -0.59, 26.98], [-4.21, -1.36, 24.79], [-2.83, -0.57, 22.66], [-4.21, -1.36, 20.39], [-2.77, -0.64, 18.32], [-5.6, -3.71, 29.06], [-4.2, -2.96, 26.98], [-5.6, -3.72, 24.79], [-4.21, -2.94, 22.64], [-5.57, -3.73, 20.4], [-4.2, -2.97, 18.2], [-6.99, -6.07, 29.06], [-5.6, -5.32, 26.98], [-7.0, -6.08, 24.79], [-5.58, -5.32, 22.65], [-6.94, -6.09, 20.48], [-5.63, -5.29, 18.27], [-8.38, -8.44, 29.06], [-6.99, -7.68, 26.98], [-8.39, -8.45, 24.79], [-6.99, -7.69, 22.64], [-8.38, -8.43, 20.38], [-6.96, -7.61, 18.29], [-9.78, -10.8, 29.06], [-8.38, -10.05, 26.98], [-9.78, -10.81, 24.79], [-8.39, -10.03, 22.65], [-9.75, -10.79, 20.38], [-8.38, -9.94, 18.22], [-1.42, -1.34, 29.06], [-8.38, -0.59, 26.98], [-1.42, -1.36, 24.79], [-8.39, -0.59, 22.65], [-1.48, -1.34, 20.5], [-8.38, -0.62, 18.51], [-2.81, -3.71, 29.06], [-1.42, -2.96, 26.98], [-2.82, -3.72, 24.79], [-1.45, -2.96, 22.67], [-2.83, -3.72, 20.41], [-1.36, -2.95, 18.38], [-4.2, -6.07, 29.06], [-2.81, -5.32, 26.98], [-4.21, -6.08, 24.79], [-2.84, -5.31, 22.65], [-4.21, -6.11, 20.33], [-2.78, -5.28, 18.28], [-5.6, -8.44, 29.06], [-4.2, -7.68, 26.98], [-5.6, -8.45, 24.79], [-4.21, -7.69, 22.62], [-5.6, -8.45, 20.37], [-4.2, -7.75, 18.2], [-6.99, -10.8, 29.06], [-5.6, -10.05, 26.98], [-7.0, -10.81, 24.79], [-5.61, -10.04, 22.65], [-7.02, -10.79, 20.38], [-5.59, -10.11, 18.3], [-6.99, -1.34, 29.06], [-5.6, -0.59, 26.98], [-7.0, -1.36, 24.79], [-5.58, -0.57, 22.66], [-6.93, -1.34, 20.5], [-5.63, -0.64, 18.31], [-8.38, -3.71, 29.06], [-6.99, -2.96, 26.98], [-8.39, -3.72, 24.79], [-6.97, -2.96, 22.67], [-8.38, -3.67, 20.55], [-7.03, -2.95, 18.37], [-9.78, -6.07, 29.06], [-8.38, -5.32, 26.98], [-9.78, -6.08, 24.79], [-8.39, -5.33, 22.64], [-9.83, -6.09, 20.48], [-8.38, -5.26, 18.52], [-11.17, -8.44, 29.06], [-9.78, -7.68, 26.98], [-11.18, -8.45, 24.79], [-9.78, -7.7, 22.65], [-11.17, -8.45, 20.37], [-9.8, -7.6, 18.29], [-4.2, -10.8, 29.06], [-11.17, -10.05, 26.98], [-4.21, -10.81, 24.79], [-11.16, -10.04, 22.64], [-4.21, -10.78, 20.47], [-11.17, -10.1, 18.3]], "relaxed_positions_A": [[-8.36, -2.96, 6.78], [-6.27, -5.92, 6.99], [-8.36, -5.91, 9.79], [-6.27, -2.95, 9.68], [-8.36, -2.96, 12.71], [-6.28, -5.93, 12.67], [-8.36, -5.77, 15.61], [-5.85, -2.95, 15.88], [-4.18, -2.96, 6.78], [-10.45, -5.92, 6.99], [-4.18, -5.91, 9.79], [-2.09, -2.95, 9.68], [-4.18, -2.97, 12.64], [-10.44, -5.93, 12.66], [-4.18, -6.02, 15.54], [-2.52, -2.94, 15.88], [-8.36, -8.87, 6.78], [-2.09, -0.01, 6.99], [-4.18, -0.0, 9.79], [-6.27, -8.86, 9.68], [-8.36, -8.85, 12.7], [-2.09, -0.01, 12.67], [-8.36, -11.73, 15.56], [-6.32, -8.87, 15.88], [-4.18, -8.87, 6.78], [-6.27, -0.01, 6.99], [-8.36, -0.0, 9.79], [-10.45, -8.86, 9.68], [-4.18, -8.9, 12.71], [-6.27, -0.0, 12.67], [-8.36, -0.15, 15.59], [-10.4, -8.88, 15.87], [-4.2, -1.34, 29.02], [-2.81, -0.58, 26.94], [-4.21, -1.35, 24.74], [-2.83, -0.61, 22.64], [-4.19, -1.35, 20.34], [-2.77, -0.61, 18.32], [-5.59, -3.7, 29.02], [-4.2, -2.95, 26.94], [-5.6, -3.71, 24.74], [-4.22, -2.98, 22.64], [-5.57, -3.7, 20.35], [-4.19, -2.96, 18.23], [-6.99, -6.06, 29.02], [-5.59, -5.31, 26.94], [-6.99, -6.08, 24.74], [-5.6, -5.34, 22.64], [-6.96, -6.08, 20.4], [-5.62, -5.29, 18.33], [-8.38, -8.43, 29.02], [-6.99, -7.68, 26.94], [-8.39, -8.44, 24.74], [-7.0, -7.71, 22.64], [-8.38, -8.44, 20.34], [-6.98, -7.62, 18.3], [-9.77, -10.79, 29.02], [-8.38, -10.04, 26.94], [-9.78, -10.8, 24.74], [-8.4, -10.07, 22.64], [-9.76, -10.79, 20.34], [-8.38, -9.95, 18.26], [-1.41, -1.34, 29.02], [-8.38, -0.58, 26.94], [-1.42, -1.35, 24.74], [-8.4, -0.62, 22.65], [-1.44, -1.33, 20.4], [-8.38, -0.6, 18.44], [-2.81, -3.7, 29.02], [-1.42, -2.95, 26.94], [-2.81, -3.71, 24.74], [-1.44, -2.99, 22.65], [-2.82, -3.7, 20.36], [-1.36, -2.94, 18.35], [-4.2, -6.06, 29.02], [-2.81, -5.31, 26.94], [-4.21, -6.08, 24.74], [-2.83, -5.34, 22.64], [-4.19, -6.08, 20.34], [-2.79, -5.28, 18.34], [-5.59, -8.43, 29.02], [-4.2, -7.68, 26.94], [-5.6, -8.44, 24.74], [-4.22, -7.71, 22.63], [-5.59, -8.43, 20.33], [-4.2, -7.72, 18.3], [-6.99, -10.79, 29.02], [-5.59, -10.04, 26.94], [-6.99, -10.8, 24.74], [-5.61, -10.07, 22.64], [-7.0, -10.79, 20.34], [-5.6, -10.08, 18.31], [-6.99, -1.34, 29.02], [-5.59, -0.58, 26.94], [-6.99, -1.35, 24.74], [-5.61, -0.61, 22.64], [-6.95, -1.33, 20.4], [-5.62, -0.61, 18.32], [-8.38, -3.7, 29.02], [-6.99, -2.95, 26.94], [-8.39, -3.71, 24.74], [-7.0, -2.99, 22.65], [-8.37, -3.68, 20.43], [-7.04, -2.94, 18.33], [-9.77, -6.06, 29.02], [-8.38, -5.31, 26.94], [-9.78, -6.08, 24.74], [-8.4, -5.35, 22.65], [-9.79, -6.08, 20.4], [-8.38, -5.26, 18.46], [-11.17, -8.43, 29.02], [-9.77, -7.68, 26.94], [-11.17, -8.44, 24.74], [-9.8, -7.71, 22.64], [-11.15, -8.43, 20.33], [-9.77, -7.62, 18.3], [-4.2, -10.79, 29.02], [-11.17, -10.04, 26.94], [-4.21, -10.8, 24.74], [-11.18, -10.07, 22.64], [-4.19, -10.76, 20.39], [-11.17, -10.07, 18.3]], "largest_force_eV_per_A": 0.016}, "run_times": ["structure search with the learned potential PET-MAD and D3 (122 atoms): 171 s on 16 vCPUs (AMD EPYC).", "r²SCAN+rVV10 relaxation of a slab in our DFT code, 2 runs (90 to 122 atoms): 111 to 967 s each on 16 vCPUs (Intel Xeon).", "r²SCAN+rVV10 single point of a slab in our DFT code, 2 runs (90 to 122 atoms): 46 to 633 s each on 16 vCPUs (Intel Xeon).", "r²SCAN+rVV10 relaxation of a slab in our DFT code (32 atoms): 204 s on 16 vCPUs (Intel Xeon).", "r²SCAN+rVV10 single point of a slab in our DFT code (32 atoms): 124 s on 16 vCPUs (Intel Xeon)."]}